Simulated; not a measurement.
{"formula": "NiSn4", "space_group": "Ccce", "property": "relaxed structure and formation energy", "method": {"name": "r²SCAN", "program": "dft", "known_error": "On alloys and other crystals with few anions or none in our tests, it missed measured formation enthalpies by 0.05 eV per atom and volumes by 1.5% on average. Its competing phases and elements may have used any of our builds. Put on one zero, their energies agreed within 0.13 meV per atom in nine of ten, but about one magnetic run in fifty ended in another state."}, "notes": ["A learned potential took the relaxation's first steps, and DFT finished it. No distortion of lower symmetry was looked for, except any that an order of spins or orbitals brings, so the crystal may be unstable against one.", "The values with spin–orbit coupling rest on a further run, with no atom moved. All the others leave it out.", "The hull is built from a list of measured and predicted phases of these elements, in the same method. Most of those were relaxed by a learned potential and then loosely by DFT, which in a few left the potential's cell as it was.", "In our tests the cohesive energies of 22 transition metals missed by 0.4 eV per atom on average, and a compound carries its elements' errors in proportion.", "The states at the Fermi level are averaged over about 0.1 eV.", "The formation energy is relative to ferromagnetic fcc Ni and grey Sn.", "Our list of phases has no other structure of this formula, so none was compared.", "r²SCAN puts grey tin, the reference for Sn, about 0.1 eV per atom too far below white tin, the metal (against the real difference in Mehl et al., arXiv:2010.07168). So a metal's formation energy can be about 0.1 eV too high for each Sn atom, as our fit to measured intermetallics also finds, with a wide scatter. That changes its energy above the hull only where elemental Sn is a competing phase."], "structure": {"origin_choice": 2, "cell": {"a": 6.247, "b": 11.709, "c": 6.242}, "sites": [["Ni", "4a", 0, 0.25, 0.25], ["Sn", "16i", 0.1863, 0.1251, 0.565]], "relaxed_in": "r²SCAN", "before_relaxation": {"source": "a calculated one from the Open Quantum Materials Database", "space_group": "Ccce", "origin_choice": 2, "cell": {"a": 6.372, "b": 11.571, "c": 6.321}, "sites": [["Ni", "4a", 0, 0.25, 0.25], ["Sn", "16i", 0.1744, 0.1265, 0.5736]]}}, "values": {"formation_energy_eV_per_atom": -0.001, "energy_above_hull_meV_per_atom": 83, "cohesive_energy_eV_per_atom": 3.54, "band_gap_eV": 0.0, "states_at_fermi_level_per_eV_per_atom": 0.44, "unenhanced_sommerfeld_coefficient_mJ_per_K2_per_mol_of_atoms": 1.04, "density_g_per_cm3": 7.76, "volume_Å3_per_atom": 22.83, "magnetic_order": "none", "formation_energy_with_spin_orbit_eV_per_atom": 0.003, "band_gap_with_spin_orbit_eV": 0.0, "states_at_fermi_level_with_spin_orbit_per_eV_per_atom": 0.44, "dimensions_of_bonding": 3, "is_polar": false, "nearest_neighbours_Å": {"Ni–Sn": 2.7}, "neighbours": {"Ni": "8 Sn (4 at 2.70 and 4 at 2.71 Å)", "Sn": "2 Ni at 2.70 and 2.71 Å (109° apart) and 7 Sn at 3.04 to 3.28 Å"}, "lowest_mixture_of_other_formulas": [{"formula": "Sn", "share_of_atoms": 0.6}, {"formula": "NiSn", "space_group": "P6_3/mmc", "share_of_atoms": 0.4, "formation_energy_eV_per_atom": -0.21}], "energy_above_that_mixture_meV_per_atom": 83}, "notes_on_the_results": {"notes": ["The relaxed crystal is itself among the listed phases, one built by analogy.", "No lower state came from starting with parallel or opposed spins."]}, "run_times": {"relaxation_and_ground_state": ["The learned potential PET-OMat, first guess at the structure, which DFT may not use (10 atoms): 11 s on 4 vCPUs (AMD EPYC).", "r²SCAN single point, 8 runs (10 atoms): from 10 s (128 k-points, light settings) to 26 s (128 k-points, spin-polarised, light settings) on 4 vCPUs (AMD EPYC), summing to 2.2 min.", "r²SCAN single point, 4 runs (20 atoms, spin-polarised, light settings): from 13 s (64 k-points) to 22 s (80 k-points) on 16 vCPUs (AMD EPYC), summing to 68 s.", "r²SCAN relaxation, 2 runs (10 atoms): 16 s (448 k-points, 6 steps) and 17 s (180 k-points, 10 steps) on 16 vCPUs (AMD EPYC).", "r²SCAN single point with band energies (10 atoms, 200 k-points, bands at 172 k-points): 10 s on 16 vCPUs (AMD EPYC).", "r²SCAN single point with density of states (10 atoms, 90 k-points, 720-point k-mesh for the density of states): 13 s on 16 vCPUs (AMD EPYC).", "r²SCAN+SOC single point with density of states (10 atoms, 90 k-points, 720-point k-mesh for the density of states): 30 s on 16 vCPUs (AMD EPYC).", "Together these used 51 vCPU-minutes."]}}